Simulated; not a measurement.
{"formula": "ScMg2Pd2Zn", "space_group": "Pmc2_1", "property": "plasma frequency and Fermi velocity", "method": {"name": "r²SCAN", "program": "The DFT code and BoltzTraP2 26.3.1", "known_error": "In our tests on 28 metals, its plasma frequencies missed the measured ones by 13% in the median and were mostly too high, most of all in the magnets Fe and FeSn, at 1.7 and 2.6 times the measured."}, "notes": ["BoltzTraP2 interpolated the bands from 430 irreducible k-points. The sums over the Fermi surface are at 300 K, without spin–orbit coupling. The plasma frequency is Drude's, unscreened. All electrons are taken to have one mean free path λ, which isn't calculated. Correlations that make electrons heavier are left out."], "values": {"plasma_frequency_eV": 4.55, "rms_fermi_velocity_1e5_m_per_s": 5.23, "resistivity_times_mean_free_path_1e-16_ohm_m2": 13.7, "lowest_plasma_frequency_eV": 4.21, "highest_plasma_frequency_eV": 5.11, "resistivity_times_mean_free_path_along_best_axis_1e-16_ohm_m2": 10.0, "resistivity_times_mean_free_path_along_worst_axis_1e-16_ohm_m2": 16.9}, "structure": {"cell": {"a": 3.877, "b": 8.238, "c": 6.685}, "sites": [["Sc", "2a", 0, 0.0828, 0], ["Mg", "2a", 0, 0.311, 0.408], ["Mg", "2b", 0.5, 0.4232, 0.0828], ["Pd", "2a", 0, 0.3783, 0.7957], ["Pd", "2b", 0.5, 0.1061, 0.2959], ["Zn", "2b", 0.5, 0.1915, 0.6815]], "relaxed_in": "r²SCAN", "starting_structure": "a calculated one from the Alexandria database"}, "ground_state": {"method": "r²SCAN", "program": "dft", "energy_above_hull_meV_per_atom": 42, "magnetic_order": "none"}, "notes_on_the_results": {"notes": ["The plasma frequency is 5.11 eV along a, 4.27 along c and 4.21 along b, with a root mean square of 4.55. On their own k-mesh, these sums have 0.52 states per eV and atom at the Fermi level.", "The resistivity times λ is 10.0 × 10⁻¹⁶ Ω m² along a, 16.5 along c and 16.9 along b, with a harmonic mean of 13.7."]}, "run_times": {"this_property": ["r²SCAN single point with band energies, 5 runs (12 atoms, 200 k-points): from 10 s (bands at 69 k-points) to 57 s (bands at 320 k-points) on 16 vCPUs, summing to 1.9 min.", "BoltzTraP2, band interpolation and Boltzmann transport, 3 runs (12 atoms, 7 bands): from 7 s (69 irreducible k-points) to 12 s (430 irreducible k-points) on 4 vCPUs (Intel Xeon), summing to 26 s.", "Together these used 33 vCPU-minutes."]}}